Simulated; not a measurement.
{"formula": "MgGaF5", "space_group": "Immm", "property": "relaxed structure and formation energy", "method": {"name": "r²SCAN", "program": "dft", "known_error": "On oxides and halides in our tests, it missed measured formation enthalpies by 0.07 eV per atom and volumes by 1% on average. Its competing phases and elements may have used any of our builds. Put on one zero, their energies agreed within 0.13 meV per atom in nine of ten, but about one magnetic run in fifty ended in another state."}, "notes": ["A learned potential took the relaxation's first steps, and DFT finished it. No distortion of lower symmetry was looked for, except any that an order of spins or orbitals brings, so the crystal may be unstable against one.", "The hull is built from a list of measured and predicted phases of these elements, in the same method. Most of those were relaxed by a learned potential and then loosely by DFT, which in a few left the potential's cell as it was.", "A label such as F1 counts that element's sites, in the structure's order.", "The formation energy is relative to hcp Mg, α-Ga and F₂ molecules.", "The gap of a halide in r²SCAN is typically 25 to 35% too narrow, by our tests."], "values": {"formation_energy_eV_per_atom": -3.229, "energy_above_hull_meV_per_atom": 73, "cohesive_energy_eV_per_atom": 4.51, "band_gap_eV": 6.59, "gap_is_direct": true, "least_direct_gap_eV": 6.59, "density_g_per_cm3": 3.66, "volume_Å3_per_atom": 12.27, "magnetic_order": "none", "dimensions_of_bonding": 3, "is_polar": false, "nearest_neighbours_Å": {"Ga–F": 1.83, "Mg–F": 1.88}, "neighbours": {"Mg": "6 F (2 at 1.88 and 4 at 2.20 Å, the nearest two 180° apart)", "Ga": "6 F (2 at 1.83, 2 at 1.87 and 2 at 1.90 Å) [GaF₆ octahedron]", "F1": "2 Ga at 1.83 Å (180° apart)", "F2": "1 Ga at 1.90 Å and 2 Mg at 2.20 Å", "F3": "1 Ga at 1.87 Å and 1 Mg at 1.88 Å"}, "shortest_distances_of_other_pairs_Å": {"Mg–Ga": 3.62, "Mg–Mg": 3.67, "Ga–Ga": 3.67}, "lowest_mixture_of_other_formulas": [{"formula": "GaF3", "space_group": "R-3c", "share_of_atoms": 0.571, "formation_energy_eV_per_atom": -2.903, "structure_is_from": "the Materials Project"}, {"formula": "MgF2", "space_group": "P4_2/mnm", "share_of_atoms": 0.429, "formation_energy_eV_per_atom": -3.835, "structure_is_from": "the Materials Project"}], "energy_above_that_mixture_meV_per_atom": 73}, "structure": {"cell": {"a": 3.668, "b": 6.238, "c": 7.507}, "sites": [["Mg", "2a", 0, 0, 0], ["Ga", "2c", 0.5, 0.5, 0], ["F", "2d", 0.5, 0, 0.5], ["F", "4h", 0, 0.3044, 0.5], ["F", "4i", 0, 0, 0.251]], "relaxed_in": "r²SCAN", "before_relaxation": {"source": "a calculated one from the Alexandria database", "space_group": "Immm", "cell": {"a": 3.727, "b": 6.349, "c": 7.597}, "sites": [["Mg", "2a", 0, 0, 0], ["Ga", "2c", 0.5, 0.5, 0], ["F", "2d", 0.5, 0, 0.5], ["F", "4h", 0, 0.3043, 0.5], ["F", "4i", 0, 0, 0.2505]]}}, "notes_on_the_results": {"notes": ["Through its 6 F, Mg shares edges with 2 Mg, and corners with 6 Ga. Through its 6 F, Ga shares corners with 6 Mg and 2 Ga (Ga–F–Ga 180°).", "Another structure of this formula, one built by analogy with a form of BaGaF₅, in space group P2_12_12_1, lies 36 meV per atom below the crystal. That structure has a formation energy of −3.266 eV per atom and 11.2 Å³ per atom, and is listed with 28 atoms in its primitive cell. On its own mesh of k-points, that structure's gap is 6.6 eV in r²SCAN.", "No moments survive from a start with parallel spins.", "The band gap is direct, at Γ."]}, "run_times": {"relaxation_and_ground_state": ["The learned potential PET-MAD, first guess at the structure, which DFT may not use (7 atoms): 14 s on 4 vCPUs (AMD EPYC).", "r²SCAN single point, 2 runs (7 atoms): 8 s (144 k-points, spin-polarised) and 9 s (500 k-points) on 4 vCPUs (AMD EPYC).", "r²SCAN relaxation (7 atoms, 144 k-points, 5 steps): 7 s on 4 vCPUs (AMD EPYC).", "r²SCAN single point with band energies, 2 runs (7 atoms, 96 k-points): 7 s (bands at 4 k-points) and 10 s (bands at 122 k-points) on 4 vCPUs (AMD EPYC).", "Together these used 3.7 vCPU-minutes."]}}